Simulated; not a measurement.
{"formula": "Na2MnUSe4", "space_group": "P2/m", "property": "magnetic ordering temperature, exchange couplings and magnons", "method": {"name": "r²SCAN fit to collinear orders' energies, with a classical Monte Carlo", "program": "The DFT code and UppASD 6.0.2", "known_error": "On insulators in our tests, it came within a quarter of the measured ordering temperature for 8 of 17, and was mostly too high."}, "notes": ["These values belong to the calculated collinear order, which may well not be the real one, and another order would have others.", "The couplings are from the energies of collinear orders, with the relaxed crystal held. 23 runs were made, in cells of up to 32 atoms. The k-meshes have 24 to 96 points.", "The Curie–Weiss temperature is much rougher than an ordering temperature, and can have the wrong sign where couplings compete.", "For Cr, Mn, Fe and Ni, r²SCAN's couplings are about 1.2 to 2.2 times too strong (judging by Alaei et al., arXiv:2504.15764). Classical spins order too low, which partly hides that in the temperature.", "The remaining notes are on the crystal's structure and ground state.", "A partly filled 5f shell has several states in r²SCAN, and a calculation can end in one that is up to 0.1 eV per atom above the lowest, with another gap and another ranking of the magnetic orders.", "The ground state's moments on uranium are the spins alone, without the orbital moments that spin–orbit coupling brings. The real moments on uranium, and their order, may be quite different, or they may vanish.", "r²SCAN puts the filled 5f levels of uranium too high and the empty ones too low, so the real gap may be much wider than r²SCAN's.", "r²SCAN can choose the wrong magnetic order, or give one to a crystal that really has none."], "caution": "Some of these results are doubtful; see the notes after them.", "values": {"curie_temperature_K": null}, "structure": {"cell": {"a": 6.898, "b": 4.11, "c": 7.308, "beta": 108.69}, "sites": [["Na", "1a", 0, 0, 0], ["Na", "1e", 0.5, 0.5, 0], ["Mn", "1f", 0, 0.5, 0.5], ["U", "1g", 0.5, 0, 0.5], ["Se", "2m", 0.2338, 0, 0.7184], ["Se", "2n", 0.2493, 0.5, 0.2669]], "relaxed_in": "r²SCAN", "starting_structure": "a calculated one from the Alexandria database"}, "ground_state": {"method": "r²SCAN", "program": "dft", "energy_above_hull_meV_per_atom": 28, "magnetic_order": "ferromagnetic"}, "notes_on_the_results": {"notes": ["The fit is too poor for any of the figures below to be given as a value. Such a misfit comes from couplings of more than two spins, from orbitals that are filled differently in different orders, or from longer couplings than could be fitted.", "They are fitted to E = −Σ J e·e over pairs of unit vectors, so a positive J favours parallel spins. There are 7 couplings, out to 7.3 Å, which take in those of longer bonds. Of the couplings, 4 are too small to tell from none, and taken as none. The fit has no separate term for 2 bonds within that reach, the shortest at 7.31 Å, so their couplings are either missing or taken in by others. The fit misses the energies by 4.5 meV per spin, where those energies span 34 meV per spin. The spins are Mn 5.0 and U 2.0 μB, by the orders' net moments. Spin–orbit coupling is left out, and the functional describes the f moments of U badly, so what follows may be far from the truth.", "The chief couplings in meV, each with the first atom's number of such neighbours: Mn–U +5.2 (4 at 4.01 Å); Mn–Mn −8.4 (2 at 4.11 Å), −7.4 (2 at 6.90 Å).", "All of one atom's couplings add up to: Mn −10.7, U +21.0 meV.", "Cooled in UppASD, the model ends in a spiral or canted state, 7.1 meV per spin below this order. That gain is 73.3% of the cooled state's energy. In that state the Mn–U pairs at 4.01 Å that are parallel in this order have a mean cosine of +0.33, and the Mn–Mn pairs at 4.11 Å that are parallel in this order have a mean cosine of −0.78. The gain is under twice what the fit misses its own energies by, so it doesn't show which state is really lower.", "In a classical Monte Carlo (UppASD) the cooled state orders at 48 K, against 123 K in mean field. That state isn't the collinear order that was calculated. In one direction its order has next to no stiffness, since its layers or chains are hardly coupled or since couplings cancel, and a lone layer or chain of such spins never quite orders. So the Monte Carlo's figure is only an estimate: the temperature at which the order spreads across the finite sample that was simulated, or across one of its layers. Whether and where the real crystal orders would depend on its anisotropy and on quantum fluctuations, which are left out. The Curie–Weiss temperature is −50 K for these classical spins.", "With the same couplings, quantum spins that all had one S would have mean-field and Curie–Weiss temperatures (S + 1)/S times as large as these classical ones. But the model's moments differ in size, and if the real spins do too, no such factor holds."]}, "run_times": {"this_property": ["r²SCAN single point, 2 runs (8 atoms, 96 k-points, spin-polarised): 40 to 47 s each on 4 vCPUs (Intel Xeon).", "r²SCAN single point, 21 runs (spin-polarised): from 15 s (16 atoms, 48 k-points) to 1.9 min (32 atoms, 24 k-points) on 16 vCPUs (Intel Xeon), summing to 14 min.", "UppASD, classical Heisenberg Monte Carlo temperature scan with the model's ground state (2 spins and 6 couplings per cell, supercells of some thousands of spins): 62 s on 16 vCPUs (AMD EPYC).", "Together these used 4.1 vCPU-hours."]}}